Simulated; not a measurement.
{"film": "Ir", "face": "Ir(111)", "precursor": "Ir(CH2CHCH2)(CO)3", "co_reactants": ["H2O"], "about": "A calculated cycle of thermal atomic layer deposition (ALD), in growth on one face of the film itself, so it says nothing of nucleation on another material. Its values are calculated, and use a measurement only where they say so. The precursor and the process may never have been tried, and volatility wasn't calculated. * marks an adsorbed species, (g) a gas and (s) a solid. Formulas show which atoms are joined, and no multiple bonds.", "caveat": "In rev-vdW-DF2's tests of this slab with Cl, CO and an adatom, a finer k-mesh than the energies' moved an energy of adsorption by up to 0.02 eV (1.0%), a wider cell (where the site was the same) by 0.05 eV (2.3%), and more held layers by 0.06 eV (2.9%), where the percentages are of those energies' mean size.", "series": ["Thermal ALD on Ir(111) with H2O, in which the metal's precursor changes", "Thermal ALD on Ir(111) from Ir(CH2CHCH2)(CO)3, in which the co-reactant changes", "Thermal ALD from Ir(CH2CHCH2)(CO)3 and H2O, in which the film or its face changes"], "method": {"slab": "The slab was cut from the crystal at rev-vdW-DF2's lattice (a = 3.859 Å), and is 11.1 Å thick, with its lowest 67% of atoms held.", "dft": "Plane-wave PAW DFT in our DFT code. Each adsorbed fragment and each step was calculated alone on a slab about 11 to 14 Å wide. Learned potentials proposed poses and paths, and rev-vdW-DF2 gave the structures and the adsorbates' harmonic vibrations. r²SCAN+rVV10, optB88-vdW and RPBE are single points on those. optB88-vdW is close kin to rev-vdW-DF2, so their agreement shows little. RPBE has no dispersion, and can leave a molecule unbound on those structures, which acts as a false barrier to its landing, so its kinetics means little for bulky precursors.", "network": "The steps were listed by rule: the loss of each ligand, the scissions of small fragments, chosen transfers of H and of ligands, and the ways to volatile products. A step outside that list may be faster. A metal complex or silane that any of our cycles doses is taken only in the pose in which it lands, even where a step makes it on the face. Some have a form that is lower by 0.2 to about 2 eV, so such a step can be far too slow. A larger ligand breaks down only by the one or two routes that a rough search with the learned potential PET-MAD found easiest, and takes H in one order. That choice matters: for one Ru precursor, adding other cycles' carbon fragments cut the growth 7 to 600 times, and the precursor's own deposition thousands of times.", "rates": "Harmonic transition-state theory, on the adsorbates' own modes less a saddle's lowest, with those under 50 cm⁻¹ raised to that, and ideal gases with their full entropy. There's no tunnelling, and equivalent paths count once. Diffusion and a molecule's landing in its adsorbed state are assumed to have no barrier. An atom joins or leaves a solid, with no barrier, as a bare adatom. On a flat face a lone one usually lies well above the solid, so the last ligand may leave more easily at a real step or island. A metal atom can also do so with one of the face's O, as at a kink, and in a further run with one halogen. Either can give etching, which may or may not be real. Where DFT's layers of a compound film's own elements, or of Al or Zn, gather into islands, atoms also pass straight between those and the solids, which can speed etching as well as growth, though a step's values are a lone adatom's. Other atoms first have to leave theirs.", "simulation": "Our own mean-field rate equations, with 15 sites a nm² and nothing fitted to measurements, ran from the clean face for up to 100 cycles. Residues can go on building up for thousands, so even a growth that isn't marked as still changing may later fall, or stop. By-products never return, one with a metal, Si or B but no C or H leaves no faster than its vapour pressure in that functional allows (where it isn't also a reactant, and the calculated solids and 100 Pa of O2 can make it up; RPBE's is often many powers of ten above the others', and can give false etching), and the face keeps its structure. In a cycle, residues stay on top and block the face, and a solid that their chemical potentials favour is only noted. The precursor was also run by itself, on the steps that all its cycles on this face share, and once more with its metal's carbides, nitrides, oxides and phosphides free to grow and one atomic layer of the film within reach. Any carbon of its own can also become graphite, with no barrier, in a third such run, and in no other. In those three its own O, and its N except on a nitride, are crowded as its other fragments are. No other solid has a surface of its own, so the model can miss the growth of an oxide that ends a real window. The cycles ended sooner only where they repeated exactly, or were very slow to integrate. Any others are marked as still changing if their deposit varied by over 5% plus 0.005 atoms a nm² in the last 30, unless they swing. A swing's mean can depend on the time steps. Bare foreign adatoms that are under 1e-20 a site name no solid, unless the face also holds islands of them, or bare carbon chains.", "crowding": "A fragment's binding weakens as in DFT's layers of it, or of one with the same two or more atoms other than H, and steeply beyond the densest, which a small cell can make too sharp for a large ligand. Any other, and NH3, is raised by the layer's spreading pressure times its van der Waals footprint, and if it's volatile by at most its binding. Any attraction in DFT's layers is left out, unless single atoms gather into islands. A gas with a calculated vapour pressure counts as volatile above 1e-4 Pa, a sharp switch that can itself start or stop the growth. Only this cycle's own layers lend their curves, so another cycle on this face may crowd the same fragment differently. A molecule that may lie on top of the layer takes almost no room, so one that evaporates slowly can pile up past a layer. A metal complex's saddle is raised as its reactants are, and any other by the mean of its two sides. There are no hydrogen bonds between unlike species, so NH3 and H2O are hindered too much. In 5678 of our rev-vdW-DF2 calculations of a fragment or a saddle in a layer of another, made after this rule was chosen, the mean rise was 0.52 eV, and 0.80 eV by this rule, whose mean error was 0.50 eV (77% of the rises' mean size). 40% of those layers were of O, CO, Cl or F, and 75% on pure metals. A full layer can jam, since a step's products need their whole size in it, which can give a false lack of growth. Growth can be very sensitive to those sizes: making one residue 7% smaller cut one cycle's a hundredfold, and giving fragments that differ only in H their own sizes, in place of one, moved some onsets by over 200 K, in several functionals alike. The model also assumes that H crowds only H, that bare metal atoms crowd only each other, that a co-reactant's own O, N, halogen, Si, B, Al or Zn species crowd only each other (but for O beside a halide or oxide precursor), and that all the rest crowd each other. In DFT's layers those groups do crowd each other. The assumption stands in for a real layer's defects and for reactions on top of it, so the groups' amounts can add up to more than a real face holds. One further run has a single group. Where a layer was calculated in two cells, and its lone fragment binds more strongly in the wider one than in the narrower, that gain is left out, as is any smaller repulsion."}, "checks_against_measurements": ["This model missed our pass mark against published processes (70% of each outcome right, and temperatures within 50 K, better than guessing their median and 75% in order). So did an earlier version, whose cases guided its changes. It ran at its own doses, on flat faces, and is fitted to no case, but wasn't built blind to any. Growth counted, self-limited or not, at any temperature that the paper tried, unless one foreign solid stayed favoured. The figures are rev-vdW-DF2's. Its new cases are too few for a pass. Of 6 processes that grew the metal, it grew it in 3, but all of those are just old cases with one more dose. In 6 that grew an oxide or a nitride, it grew no metal, but nothing else either. For 7 precursors, its temperatures of decomposition were a mean 219 K from the published ones (42% of the absolute temperature; +162 K with its sign), or 120 K (23%; +40 K) if their carbon can become graphite, against 85 K for guessing their median. Many of the published ones are only upper bounds, and one is disputed. On the old cases, which are no test of the changes, it grew the metal in 19 of the 24 that did (RPBE in 4, and rev-vdW-DF2 in 2 if every adsorbate crowds every other), and wrongly in 3 of the 11 that didn't. It was off by 78 K (16%; +58 K) in 18 lowest reported temperatures of growth, against 47 K for guessing, and by 267 K (50%; +255 K) in 8 of decomposition, or 126 K (24%; +37 K) with graphite, against 86 K. Temperatures outside 50 to 650 °C count as those ends, and without graphite 9 of the 15 precursors didn't decompose below 650 °C. Most of the processes that grew the metal burn the ligands of Ru, Rh or Ir, and none confirms the model's growth from a chloride, or of a silicide or an aluminide.", "Against the tabulated enthalpies of 26 whole reactions of 12 precursors (halides, carbonyls and RuO₄), for each molecule of precursor, the mean absolute error was 1.57 eV (47% of the mean size) in rev-vdW-DF2, 1.59 (47%) in r²SCAN+rVV10, 1.94 (57%) in optB88-vdW and 1.76 (52%) in RPBE. Every one was too far uphill in every method, so the methods' spread doesn't show this error. VASP repeated three of them in all but RPBE, and was a further 0.05 to 0.36 eV uphill (2% to 13% of the error). In rev-vdW-DF2, 93 differences between them of over 0.3 eV (5.1 on average) were 15% off, and 95% had the right sign. So rev-vdW-DF2 missed our pass mark (0.5 eV and 15%). For 3 that burn two precursors' ligands, the mean absolute error was 5.53 eV (8.9% of the mean size) in rev-vdW-DF2, 4.46 (7.1%) in r²SCAN+rVV10, 5.67 (9.1%) in optB88-vdW and 4.88 (7.8%) in RPBE. So rev-vdW-DF2 missed our pass mark (the same).", "Against 15 barriers of small molecules on Ru, Rh, Ir and NiAl, derived from measurements (three are those of functionals that match molecular beams, one of them RPBE), the mean absolute error was 0.41 eV (46% of the mean size) in rev-vdW-DF2, 0.50 (55%) in r²SCAN+rVV10, 0.35 (39%) in optB88-vdW and 0.16 (18%) in RPBE. On average rev-vdW-DF2 put the 7 from the gas 0.56 eV (77%) too low, the 5 splittings on the surface 0.29 eV (31%) too low and the 3 recombinations 0.28 eV (22%) too high. In rev-vdW-DF2, 29 differences between them of over 0.2 eV (0.87 on average) were 58% off, and 86% had the right sign. So rev-vdW-DF2 missed our pass mark (0.2 eV and 25%, with differences under 50% off and 85% right in sign). RPBE met it. Trends between faces are barely tested. No measured case had a halogen, a precursor or a large ligand, or was on Mo or a silicide.", "Against 9 binding energies of H, O and small molecules on Ru, Rh and Ir, derived from measurements, the mean absolute error was 0.33 eV (29% of the mean size) in rev-vdW-DF2, 0.49 (43%) in r²SCAN+rVV10, 0.33 (29%) in optB88-vdW and 0.29 (25%) in RPBE. In rev-vdW-DF2, all of them were too strong. RPBE's error is mostly that of NH₃ and two alkanes, which it binds too weakly or not at all. So rev-vdW-DF2 missed our pass mark (0.2 eV and 25%, with differences under 50% off and 85% right in sign). Trends between faces are barely tested. No measured case had a halogen, a precursor or a large ligand, or was on Mo or a compound."], "this_network": {"fragments": 53, "steps": {"with a saddle": 83, "with an estimated top": 1}, "layers": 11}, "how_steps_are_given": "All are for the bare face, and count from reactants that lie apart, so crowding changes them. A rate is the constant times each reactant's coverage, and a landing's is for one site at its dose's pressure. The lists of fastest steps rank only scissions, chosen transfers and desorption, and not additions or most other reverse steps, which may be faster.", "cycle": {"simulation": "rev-vdW-DF2's at 250 °C", "outcome": "self-limited growth", "its last cycle's balance for each Ir atom, to two figures, without traces but with side reactions, which an endless supply of gas can make huge": "Ir(CH2CHCH2)(CO)3(g) + 3.5 H2O(g) → Ir(s) + 0.33 CH2CCH2(g) + 1.9 CO2(g) + 0.2 C2H2(g) + 2.6 CO(g) + 5.2 H2(g)", "route": "One closed route along that cycle's net flows, for one unit of Ir. Others run beside it, so its net reaction needn't be the balance.", "net": {"reaction": "Ir(CH2CHCH2)(CO)3(g) + 6 H2O(g) → Ir(s) + 3 CO2(g) + 3 CO(g) + 17/2 H2(g)", "electronic energy, and free energy at 200, 300 and 400 °C with each gas at 1 bar, in eV": {"rev-vdW-DF2": [4.5, -1.25, -2.1, -2.98], "r²SCAN+rVV10": [5.29, -0.46, -1.31, -2.19], "optB88-vdW": [4.13, -1.62, -2.48, -3.35], "RPBE": [4.29, -1.46, -2.32, -3.19]}, "by_other_methods": {"about": "Enthalpy at 298 K, partly from measurement. The gases and the solid's free atoms are in each method, in Gaussians, with rev-vdW-DF2's vibrations. The atoms condense by their elements' measured enthalpies of sublimation (CRC Handbook, 2000), and a compound forms from its elements in rev-vdW-DF2. It has no spin–orbit coupling, whose lowering of a heavy atom would put deposition further downhill. No rate or simulation uses it. Against the tabulated enthalpies of 12 reductions of gaseous halides and oxides by H₂, the mean absolute error was 0.46 eV (20% of the mean size) in ωB97M-V, 0.55 (23%) in ωB97M(2) and 0.35 (15%) in CCSD(T). So ωB97M-V missed our pass mark (0.5 eV and 15%). On the 26 reactions by which the slabs' methods were checked, the mean absolute error was 0.72 eV (21% of the mean size) in ωB97M-V, 0.85 (25%) in ωB97M(2) and 0.32 (9.4%) in CCSD(T). On the 3 that burn ligands, the mean absolute error was 1.68 eV (2.7% of the mean size) in ωB97M-V, 1.68 (2.7%) in ωB97M(2) and 0.32 (2.1%) in CCSD(T) (on the 1 that gave a value). No scored case had Rh or Ir.", "enthalpy_at_25_°C_eV": {"CCSD(T)": 3.55, "ωB97M-V": 3.34, "ωB97M(2)": 3.97}}}, "doses": [{"dose": "Ir(CH2CHCH2)(CO)3", "sum": "Ir(CH2CHCH2)(CO)3(g) → Ir(s) + CHCHC* + 3 CO(g) + 3/2 H2(g)", "steps": [{"step": "Ir(CH2CHCH2)(CO)3(g) → Ir(CH2CHCH2)(CO)3*", "rev-vdW-DF2": [-3.91, 0.0, 3.7, 3.6, 3.6], "r²SCAN+rVV10": [-4.57, 0.0, 3.7, 3.6, 3.6], "optB88-vdW": [-3.78, 0.0, 3.7, 3.6, 3.6], "RPBE": [-1.8, 0.0, 3.7, 3.6, 3.6]}, {"step": "Ir(CH2CHCH2)(CO)3* → Ir(CH2CHCH)(CO)3* + H*", "rev-vdW-DF2": [0.03, 0.66, 7.8, 8.8, 9.5], "r²SCAN+rVV10": [-0.03, 0.59, 8.5, 9.4, 10.0], "optB88-vdW": [0.04, 0.77, 6.6, 7.8, 8.6], "RPBE": [0.11, 0.83, 6.0, 7.2, 8.2], "bonds_at_the_saddle": "C–H 1.47 Å", "log10_prefactor": 14.5}, {"step": "Ir(CH2CHCH)(CO)3* → Ir(CO)3* + CH2CHCH*", "rev-vdW-DF2": [-0.57, 0.0, 13.0, 13.1, 13.1], "r²SCAN+rVV10": [-0.59, 0.0, 13.0, 13.1, 13.1], "optB88-vdW": [-0.56, 0.04, 12.9, 12.9, 12.9], "RPBE": [-0.81, 0.0, 13.0, 13.1, 13.1], "bonds_at_the_saddle": "Ir–C 2.36 Å", "log10_prefactor": 13.1}, {"step": "Ir(CO)3* → Ir(CO)2* + CO*", "rev-vdW-DF2": [-0.28, 0.08, 12.1, 12.2, 12.3], "r²SCAN+rVV10": [-0.33, 0.08, 12.0, 12.2, 12.3], "optB88-vdW": [-0.31, 0.05, 12.4, 12.5, 12.6], "RPBE": [-0.39, 0.05, 12.4, 12.5, 12.6], "bonds_at_the_saddle": "Ir–C 2.45 Å", "log10_prefactor": 12.9}, {"step": "Ir(CO)2* → Ir(CO)* + CO*", "rev-vdW-DF2": [-0.04, 0.29, 9.3, 9.8, 10.2], "r²SCAN+rVV10": [-0.11, 0.22, 10.0, 10.4, 10.7], "optB88-vdW": [-0.03, 0.3, 9.2, 9.7, 10.1], "RPBE": [0.04, 0.43, 7.8, 8.6, 9.2], "bonds_at_the_saddle": "Ir–C 2.98 Å", "log10_prefactor": 12.4}, {"step": "CH2CHCH* → CH2CHC* + H*", "rev-vdW-DF2": [-0.2, 0.31, 10.7, 11.1, 11.4], "r²SCAN+rVV10": [-0.25, 0.27, 11.2, 11.5, 11.8], "optB88-vdW": [-0.16, 0.38, 10.0, 10.6, 11.0], "RPBE": [-0.17, 0.35, 10.4, 10.9, 11.2], "bonds_at_the_saddle": "C–H 1.50 Å", "log10_prefactor": 13.9}, {"step": "CH2CHC* → CHCHC* + H*", "rev-vdW-DF2": [0.11, 0.71, 6.8, 7.9, 8.7], "r²SCAN+rVV10": [0.0, 0.63, 7.6, 8.6, 9.3], "optB88-vdW": [0.18, 0.81, 5.6, 7.0, 7.9], "RPBE": [0.2, 0.8, 5.8, 7.1, 8.0], "bonds_at_the_saddle": "C–H 1.46 Å", "log10_prefactor": 14.1}, {"step": "Ir(CO)* → Ir* + CO*", "rev-vdW-DF2": [0.11, 0.48, 7.4, 8.2, 8.8], "r²SCAN+rVV10": [0.08, 0.45, 7.6, 8.4, 9.0], "optB88-vdW": [0.12, 0.52, 6.9, 7.9, 8.5], "RPBE": [0.26, 0.73, 4.7, 6.0, 7.0], "bonds_at_the_saddle": "Ir–C 2.27 Å", "log10_prefactor": 12.4}, {"step": "CO* → CO(g)", "times": "3", "rev-vdW-DF2": [2.18, 2.18, -6.5, -2.7, 0.0], "r²SCAN+rVV10": [2.43, 2.43, -9.2, -4.8, -1.8], "optB88-vdW": [2.13, 2.13, -6.0, -2.3, 0.4], "RPBE": [1.8, 1.8, -2.5, 0.7, 2.9], "log10_prefactor": 16.5}, {"step": "2 H* → H2*", "times": "3/2", "rev-vdW-DF2": [0.96, 1.01, 4.0, 6.0, 7.3], "r²SCAN+rVV10": [1.18, 1.19, 2.2, 4.4, 6.0], "optB88-vdW": [0.88, 0.95, 4.7, 6.5, 7.8], "RPBE": [0.77, 0.93, 4.9, 6.7, 7.9], "bonds_at_the_saddle": "H–H 0.76 Å", "log10_prefactor": 14.9}, {"step": "H2* → H2(g)", "times": "3/2", "rev-vdW-DF2": [0.05, 0.05, 11.1, 11.0, 11.0], "r²SCAN+rVV10": [0.06, 0.06, 11.0, 10.9, 10.9], "optB88-vdW": [0.06, 0.06, 11.0, 10.9, 10.9], "RPBE": [-0.02, 0.0, 11.8, 11.6, 11.5], "log10_prefactor": 11.4}, {"step": "Ir* → Ir(s)", "reaction_energy_eV": {"rev-vdW-DF2": -1.83, "r²SCAN+rVV10": -1.93, "optB88-vdW": -1.73, "RPBE": -1.72}}]}, {"dose": "H2O", "sum": "CHCHC* + 6 H2O(g) → 3 CO2(g) + 7 H2(g)", "steps": [{"step": "CHCHC* → CHC* + CH*", "rev-vdW-DF2": [0.0, 1.27, 0.6, 2.9, 4.5], "r²SCAN+rVV10": [-0.08, 1.32, 0.2, 2.5, 4.1], "optB88-vdW": [0.05, 1.3, 0.4, 2.7, 4.3], "RPBE": [0.01, 1.29, 0.5, 2.8, 4.4], "bonds_at_the_saddle": "C–C 2.00 Å", "log10_prefactor": 14.1}, {"step": "H2O(g) → H2O*", "times": "6", "rev-vdW-DF2": [-0.53, 0.0, 5.3, 5.2, 5.2], "r²SCAN+rVV10": [-0.7, 0.0, 5.3, 5.2, 5.2], "optB88-vdW": [-0.52, 0.0, 5.3, 5.2, 5.2], "RPBE": [-0.08, 0.0, 3.5, 3.5, 3.6]}, {"step": "CHC* → CH* + C*", "rev-vdW-DF2": [-0.72, 0.72, 5.1, 6.4, 7.3], "r²SCAN+rVV10": [-0.79, 0.73, 5.1, 6.4, 7.3], "optB88-vdW": [-0.68, 0.74, 5.0, 6.3, 7.2], "RPBE": [-0.65, 0.76, 4.8, 6.1, 7.1], "bonds_at_the_saddle": "C–C 2.29 Å", "log10_prefactor": 12.8}, {"step": "H2O* → OH* + H*", "times": "6", "rev-vdW-DF2": [0.23, 0.79, 5.2, 6.3, 7.1], "r²SCAN+rVV10": [0.18, 0.86, 4.5, 5.7, 6.6], "optB88-vdW": [0.23, 0.81, 5.0, 6.2, 7.0], "RPBE": [0.38, 0.87, 4.4, 5.7, 6.6], "bonds_at_the_saddle": "O–H 1.48 Å", "log10_prefactor": 13.3}, {"step": "OH* → H* + O*", "times": "3", "rev-vdW-DF2": [-0.26, 0.92, 4.7, 6.2, 7.2], "r²SCAN+rVV10": [-0.29, 1.03, 3.5, 5.2, 6.4], "optB88-vdW": [-0.25, 0.96, 4.4, 5.9, 7.0], "RPBE": [-0.2, 0.97, 4.2, 5.8, 6.8], "bonds_at_the_saddle": "O–H 1.43 Å", "log10_prefactor": 14.3}, {"step": "CH* + OH* → CHOH*", "times": "3", "rev-vdW-DF2": [0.32, 0.92, 3.3, 5.1, 6.3], "r²SCAN+rVV10": [0.46, 1.02, 2.3, 4.2, 5.5], "optB88-vdW": [0.25, 0.87, 3.8, 5.5, 6.6], "RPBE": [0.06, 0.84, 4.1, 5.7, 6.8], "bonds_at_the_saddle": "C–O 2.06 Å", "log10_prefactor": 13.1}, {"step": "CHOH* → HCO* + H*", "times": "3", "rev-vdW-DF2": [-0.3, 0.39, 10.2, 10.6, 11.0], "r²SCAN+rVV10": [-0.4, 0.44, 9.7, 10.2, 10.6], "optB88-vdW": [-0.29, 0.4, 10.1, 10.6, 10.9], "RPBE": [-0.14, 0.45, 9.6, 10.1, 10.5], "bonds_at_the_saddle": "O–H 1.40 Å", "log10_prefactor": 14.1}, {"step": "HCO* → CO* + H*", "times": "3", "rev-vdW-DF2": [-1.07, 0.51, 8.8, 9.6, 10.2], "r²SCAN+rVV10": [-1.16, 0.61, 7.7, 8.8, 9.5], "optB88-vdW": [-1.07, 0.5, 8.9, 9.7, 10.3], "RPBE": [-1.24, 0.36, 10.4, 10.9, 11.3], "bonds_at_the_saddle": "C–H 1.18 Å", "log10_prefactor": 14.1}, {"step": "CO* + O* → CO2*", "times": "3", "rev-vdW-DF2": [0.8, 1.28, -0.9, 1.5, 3.2], "r²SCAN+rVV10": [0.99, 1.42, -2.3, 0.4, 2.2], "optB88-vdW": [0.75, 1.3, -1.0, 1.4, 3.0], "RPBE": [0.36, 1.35, -1.5, 1.0, 2.7], "bonds_at_the_saddle": "O–C 1.76 Å", "log10_prefactor": 12.8}, {"step": "CO2* → CO2(g)", "times": "3", "rev-vdW-DF2": [0.17, 0.17, 12.3, 12.5, 12.6], "r²SCAN+rVV10": [0.26, 0.26, 11.4, 11.7, 11.9], "optB88-vdW": [0.22, 0.22, 11.8, 12.0, 12.2], "RPBE": [-0.1, 0.0, 13.0, 13.1, 13.1], "log10_prefactor": 14.0}, {"step": "C* + H* → CH*", "rev-vdW-DF2": [-0.47, 0.63, 6.5, 7.6, 8.4], "r²SCAN+rVV10": [-0.37, 0.68, 6.0, 7.2, 8.1], "optB88-vdW": [-0.5, 0.66, 6.2, 7.3, 8.2], "RPBE": [-0.54, 0.62, 6.6, 7.7, 8.5], "bonds_at_the_saddle": "C–H 1.53 Å", "log10_prefactor": 13.2}, {"step": "2 H* → H2*", "times": "7", "values": "as above"}, {"step": "H2* → H2(g)", "times": "7", "values": "as above"}]}]}, "competing_reactions": {"fastest_steps_of_each_reactant_and_ligand": {"Ir(CH2CHCH2)(CO)3*": [{"step": "Ir(CH2CHCH2)(CO)3* → Ir(CH2CHCH2)(CO)2* + CO*", "rev-vdW-DF2": [-0.74, 0.07, 12.3, 12.5, 12.6], "r²SCAN+rVV10": [-0.82, 0.09, 12.2, 12.3, 12.4], "optB88-vdW": [-0.81, 0.05, 12.5, 12.6, 12.7], "RPBE": [-1.06, 0.0, 13.0, 13.1, 13.1], "bonds_at_the_saddle": "Ir–O 2.81 Å", "log10_prefactor": 13.1}, {"step": "Ir(CH2CHCH2)(CO)3* → Ir(CH2CCH2)(CO)3* + H*", "rev-vdW-DF2": [-0.28, 0.44, 10.2, 10.7, 11.2], "r²SCAN+rVV10": [-0.32, 0.4, 10.6, 11.1, 11.5], "optB88-vdW": [-0.25, 0.51, 9.4, 10.1, 10.6], "RPBE": [-0.18, 0.52, 9.3, 10.0, 10.6], "bonds_at_the_saddle": "C–H 1.44 Å", "log10_prefactor": 14.6}, {"step": "Ir(CH2CHCH2)(CO)3* → Ir(CH2CHCH)(CO)3* + H*", "values": "as above"}, {"step": "Ir(CH2CHCH2)(CO)3* → Ir(CH2CHCH2)(CO)3(g)", "rev-vdW-DF2": [3.91, 3.91, -20.9, -13.8, -8.8], "r²SCAN+rVV10": [4.57, 4.57, -27.9, -19.6, -13.7], "optB88-vdW": [3.78, 3.78, -19.6, -12.7, -7.8], "RPBE": [1.8, 1.8, 1.6, 4.8, 7.0], "log10_prefactor": 20.6}], "H2O*": [{"step": "H2O* → H2O(g)", "rev-vdW-DF2": [0.53, 0.53, 10.0, 10.8, 11.3], "r²SCAN+rVV10": [0.7, 0.7, 8.2, 9.3, 10.1], "optB88-vdW": [0.52, 0.52, 10.1, 10.9, 11.4], "RPBE": [0.08, 0.08, 13.0, 13.1, 13.1], "log10_prefactor": 15.5}, {"step": "H2O* + O* → 2 OH*", "rev-vdW-DF2": [0.49, 0.49, 6.8, 7.7, 8.4], "r²SCAN+rVV10": [0.47, 0.47, 7.0, 7.9, 8.5], "optB88-vdW": [0.48, 0.48, 6.8, 7.8, 8.4], "RPBE": [0.58, 0.58, 5.8, 6.9, 7.7], "bonds_at_the_saddle": "O–H 1.23 Å, H–O 1.20 Å", "log10_prefactor": 12.0}, {"step": "H2O* → OH* + H*", "values": "as above"}], "CH2CHCH2*": [{"step": "CH2CHCH2* → CH2CCH2* + H*", "rev-vdW-DF2": [-0.05, 0.4, 9.6, 10.1, 10.5], "r²SCAN+rVV10": [-0.11, 0.35, 10.1, 10.6, 10.9], "optB88-vdW": [0.02, 0.51, 8.5, 9.2, 9.7], "RPBE": [0.02, 0.49, 8.7, 9.4, 9.8], "bonds_at_the_saddle": "C–H 1.49 Å", "log10_prefactor": 13.6}, {"step": "CH2CHCH2* → CH2CHCH* + H*", "rev-vdW-DF2": [-0.1, 0.47, 8.6, 9.2, 9.7], "r²SCAN+rVV10": [-0.18, 0.43, 9.0, 9.6, 10.0], "optB88-vdW": [-0.02, 0.59, 7.3, 8.2, 8.8], "RPBE": [-0.01, 0.57, 7.5, 8.3, 8.9], "bonds_at_the_saddle": "C–H 1.47 Å", "log10_prefactor": 13.3}], "CO*": [{"step": "CO* → CO(g)", "values": "as above"}, {"step": "CO* → C* + O*", "rev-vdW-DF2": [1.25, 3.12, -20.5, -14.8, -10.8], "r²SCAN+rVV10": [1.18, 3.24, -21.8, -15.9, -11.8], "optB88-vdW": [1.36, 3.23, -21.7, -15.8, -11.7], "RPBE": [1.66, 3.49, -24.5, -18.1, -13.6], "bonds_at_the_saddle": "C–O 1.82 Å", "log10_prefactor": 12.6}]}, "the_precursor_alone": {"about": "One dose and purge of the precursor on the clean face at 400 °C, in rev-vdW-DF2's simulation.", "gases_given_off_less_taken_up_per_nm2": {"CO(g)": 3800, "C2H2(g)": 1600, "Ir(CH2CHCH2)(CO)3(g)": -1300, "H2(g)": 1200, "CH2CCH2(g)": 240, "C2H4(g)": 0.15}, "left_on_each_nm2": {"CHCHC*": 2.7, "C*": 0.86, "C2*": 0.42, "CHC*": 0.088}, "one_of_its_routes": "Ir(CH2CHCH2)(CO)3(g) → Ir(s) + 3/2 C2H2(g) + 3 CO(g) + H2(g)", "steps": [{"step": "Ir(CH2CHCH2)(CO)3(g) → Ir(CH2CHCH2)(CO)3*", "values": "as above"}, {"step": "Ir(CH2CHCH2)(CO)3* → Ir(CH2CHCH2)(CO)2* + CO*, with no saddle by assumption", "note": "Many starts of Ir(CH2CHCH2)(CO)3* fell apart as they relaxed on the learned potential PET-MAD, so the simulation lets it split and rejoin with no saddle, beside any path that has one. DFT didn't test that.", "reaction_energy_eV": {"rev-vdW-DF2": -0.74, "r²SCAN+rVV10": -0.82, "optB88-vdW": -0.81, "RPBE": -1.06}}, {"step": "Ir(CH2CHCH2)(CO)2* → Ir(CH2CHCH2)(CO)* + CO*", "rev-vdW-DF2": [-0.3, 0.28, 10.2, 10.7, 11.1], "r²SCAN+rVV10": [-0.33, 0.27, 10.3, 10.8, 11.1], "optB88-vdW": [-0.31, 0.24, 10.5, 11.0, 11.3], "RPBE": [-0.46, 0.19, 11.1, 11.5, 11.7], "bonds_at_the_saddle": "Ir–C 3.12 Å", "log10_prefactor": 13.2}, {"step": "Ir(CH2CHCH2)(CO)* → Ir(CH2CHCH2)* + CO*", "rev-vdW-DF2": [-0.16, 0.22, 10.5, 10.9, 11.2], "r²SCAN+rVV10": [-0.19, 0.19, 10.8, 11.2, 11.4], "optB88-vdW": [-0.18, 0.19, 10.7, 11.1, 11.3], "RPBE": [-0.32, 0.18, 10.9, 11.2, 11.4], "bonds_at_the_saddle": "Ir–C 2.68 Å", "log10_prefactor": 12.8}, {"step": "Ir(CH2CHCH2)* → Ir(CH2CHCH)* + H*", "rev-vdW-DF2": [0.27, 0.88, 4.0, 5.5, 6.5], "r²SCAN+rVV10": [0.2, 0.84, 4.5, 5.8, 6.8], "optB88-vdW": [0.33, 0.98, 3.0, 4.6, 5.7], "RPBE": [0.59, 1.18, 0.8, 2.8, 4.2], "bonds_at_the_saddle": "C–H 1.45 Å", "log10_prefactor": 13.2}, {"step": "Ir(CH2CHCH)* → Ir* + CH2CHCH*", "rev-vdW-DF2": [0.17, 0.84, 3.4, 4.9, 6.0], "r²SCAN+rVV10": [0.16, 0.88, 3.0, 4.6, 5.7], "optB88-vdW": [0.22, 0.88, 3.0, 4.6, 5.7], "RPBE": [0.46, 1.17, 0.0, 2.1, 3.6], "bonds_at_the_saddle": "Ir–C 2.78 Å", "log10_prefactor": 12.3}, {"step": "CH2CHCH* → CH2CHC* + H*", "values": "as above"}, {"step": "CH2CHC* → CHCHC* + H*", "values": "as above"}, {"step": "CHCHC* → CHC* + CH*", "values": "as above"}, {"step": "CHC* + H* → C2H2*", "rev-vdW-DF2": [-0.56, 0.78, 5.0, 6.4, 7.4], "r²SCAN+rVV10": [-0.46, 0.82, 4.5, 6.0, 7.1], "optB88-vdW": [-0.61, 0.83, 4.4, 5.9, 7.0], "RPBE": [-0.61, 0.81, 4.7, 6.1, 7.1], "bonds_at_the_saddle": "C–H 1.48 Å", "log10_prefactor": 13.2}, {"step": "CO* → CO(g)", "times": "3", "values": "as above"}, {"step": "2 CH* → C2H2*", "times": "1/2", "rev-vdW-DF2": [0.63, 1.26, -0.6, 1.8, 3.5], "r²SCAN+rVV10": [0.71, 1.31, -1.2, 1.3, 3.0], "optB88-vdW": [0.56, 1.23, -0.3, 2.0, 3.6], "RPBE": [0.58, 1.23, -0.3, 2.0, 3.6], "bonds_at_the_saddle": "C–C 2.33 Å", "log10_prefactor": 12.9}, {"step": "C2H2* → C2H2(g)", "times": "3/2", "rev-vdW-DF2": [3.06, 3.06, -14.7, -9.2, -5.3], "r²SCAN+rVV10": [3.38, 3.38, -18.1, -12.0, -7.7], "optB88-vdW": [2.89, 2.89, -13.0, -7.7, -4.0], "RPBE": [2.31, 2.31, -6.8, -2.6, 0.3], "log10_prefactor": 17.7}, {"step": "2 H* → H2*", "values": "as above"}, {"step": "H2* → H2(g)", "values": "as above"}, {"step": "Ir* → Ir(s)", "values": "as above"}]}, "by_thermodynamics": {"Ir(CH2CHCH2)(CO)3": {"reaction": "Ir(CH2CHCH2)(CO)3(g) → Ir(s) + 13/4 C(s) + 3/2 CO2(g) + 5/4 CH4(g)", "electronic energy, and free energy at 200, 300 and 400 °C with each gas at 1 bar, in eV": {"rev-vdW-DF2": [-3.53, -4.22, -4.36, -4.49], "r²SCAN+rVV10": [-3.64, -4.33, -4.47, -4.6], "optB88-vdW": [-3.45, -4.14, -4.28, -4.41], "RPBE": [-2.73, -3.43, -3.56, -3.69]}}, "H2O": "none"}, "decomposition_in_the_gas": {"method": "Single points in Gaussian bases in our DFT code, on PBE0-D3(BJ) structures, for the single steps that a search with the learned potential OrbMol-v2 found likeliest. Saddles have transition-state theory's rates, and bonds that break without one a ceiling, from rejoining at every collision. Surfaces, chains and routes of several steps aren't counted, and can be far faster. Against 5 measured rates of silanes' and aluminium alkyls' eliminations at high pressure, the rates were off by a mean factor of 18.1 in ωB97M-V, 19.8 in PBE0-D3(BJ) and 86.0 in r²SCAN-D4. So ωB97M-V missed our pass mark (tenfold, with differences under 50% off and 85% right in sign). No transition metal's rate was checked, nor the slowing at low pressure. These rates aren't in the simulation.", "Ir(CH2CHCH2)(CO)3": {"fastest_at_400_°C": "Ir(CH2CHCH2)(CO)3 → Ir(CH2CHCH2)(CO)2 + CO", "log10 of a ceiling on the calculated channels' forward rate per second at 200, 300 and 400 °C": {"ωB97M-V": [6.3, 6.6, 6.7], "PBE0-D3(BJ)": [5.6, 6.2, 6.6], "r²SCAN-D4": [5.3, 6.1, 6.5], "ωB97M(2)": [5.9, 6.4, 6.7], "CCSD(T)": [6.3, 6.7, 6.7]}}, "H2O": {"fastest_at_400_°C": "H2O → OH + H", "log10 of a ceiling on the calculated channels' forward rate per second at 200, 300 and 400 °C": {"ωB97M-V": [-45.4, -36.0, -29.4], "PBE0-D3(BJ)": [-44.1, -35.0, -28.5], "r²SCAN-D4": [-44.1, -34.9, -28.5], "ωB97M(2)": [-45.7, -36.3, -29.6], "CCSD(T)": [-45.7, -36.3, -29.6]}}}}, "simulated_growth": {"about": "Simulated every 25 °C. Growth is the metal's atoms a nm² in the last cycle, and counts from 0.15. It's unlimited, as in chemical vapour deposition, if it's over 30 or if a dose of the precursor by itself still deposits over a quarter as much after 200 to 1,900 s of it, on the shared steps, which lack any traps or routes that this cycle's add. That deposit may then still be changing, by tenfold or more. What one reactant deposits otherwise is named at about that share, and etching is a net loss of the metal. Such rates assume an endless supply of gas. Self-limited growth needn't be saturated, since the cycle may clear the residues that stop a reactant by itself. A window is where growth is self-limited, the metal's share of the deposit is within 9 at.% of the film's, the precursor doesn't go on depositing with its residues, and no foreign solid is named. One is named only if it's favoured at the end of every dose (in unlimited growth, of the precursor's), among the elements and the incomplete set of compounds, nearly all binary, that were calculated. The face also has to hold over one atom a nm² of each of its foreign elements, even if only in whole ligands, so a solid may be favoured within a window too. Of several, the one that gains most for each of its atoms is named, though another may be more stable. Where the cycles swing, and no solid passes that test in all of them, one that passes it in over half of them is named. All four functionals put every checked deposition from a halide, a carbonyl or RuO4 too far uphill, by about half of its enthalpy's mean size, so a lack of growth, or etching, may be false even where they agree.", "doubt": "The precursor's carbon has no sink in the model's main runs, so any that stays shuts the face, and limits the growth by assumption. A lack of deposition by the precursor alone, or a window's upper end, is therefore no sign that it's stable. In the other limit, if its carbon can also become graphite with no barrier, which may be too easy, the precursor alone first goes on depositing at 75 °C in rev-vdW-DF2. Only thresholds tell the two apart, so it may still rise in step with the dose. Such swings need the model's uniform layer, and may not be real. Whether rev-vdW-DF2 has a window rests on which adsorbates are assumed to crowd each other.", "rev-vdW-DF2": {"outcomes": {"50 to 75 °C": "no growth of Ir, with solid C favoured", "100 to 175 °C": "unlimited growth, with solid C favoured", "200 °C": "no growth of Ir, with solid C favoured", "225 °C": "self-limited growth, with solid C favoured", "275 to 650 °C": "unlimited growth, with solid C favoured"}, "°C": [150, 200, 350, 400], "Ir in a cycle": [3.1, 150, 1300], "Ir from the precursor alone, with no sink for its carbon": [140, 1300], "Ir from the precursor alone, if its residues can form solids, and its carbon graphite, with no barrier": [1400], "still_changing_in_the_last_cycle": "75 °C", "earlier_cycles_that_did_grow_where_the_last_doesn't,_if_ten_or_more": {"75 °C": 55}, "C left in broken ligands by its first dose": [11, 10], "at_75_°C_where_the_cycles_give_no_growth": {"most_limiting_step": "Ir(CH2CHCH2)* → Ir* + CH2CHCH2*, in the dose and purge of H2O. Its barrier on the bare face is 1.07 eV. Made ten times faster both ways, it raises the growth a few cycles later from 0.0073 to 0.015, the most of 1 tried that pile up no residue. Over the last 20 of 200 more cycles the mean growth is 0.0031 with that haste, and 0.00024 without. It makes a bare adatom, which real growth may not need."}}, "r²SCAN+rVV10": {"outcomes": {"50 °C": "no growth of Ir", "75 to 100 °C": "no growth of Ir, with solid C favoured", "125 to 250 °C": "unlimited growth, with solid C favoured", "275 to 300 °C": "self-limited growth", "325 to 650 °C": "unlimited growth, with solid C favoured"}, "°C": [150, 200, 350, 400], "Ir in a cycle": [0, 220], "Ir from the precursor alone, with no sink for its carbon": [5.4, 2.0, 22, 210], "Ir from the precursor alone, if its residues can form solids, and its carbon graphite, with no barrier": [5.5, 220], "at_100_°C_where_the_cycles_give_no_growth": {"most_limiting_step": "The face is still slowly filling with C and O, of which the doses remove less than they bring."}}, "optB88-vdW": {"outcomes": {"50 °C": "no growth of Ir, with solid C favoured", "75 °C": "self-limited growth, with solid C favoured", "100 to 125 °C": "no growth of Ir, with solid C favoured", "150 to 200 °C": "unlimited growth, with solid C favoured", "225 to 250 °C": "self-limited growth", "275 to 650 °C": "unlimited growth, with solid C favoured"}, "°C": [150, 200, 350, 400], "Ir in a cycle": [1400], "Ir from the precursor alone, with no sink for its carbon": [170, 1400], "Ir from the precursor alone, if its residues can form solids, and its carbon graphite, with no barrier": [1400], "still_changing_in_the_last_cycle": "100 °C", "earlier_cycles_that_did_grow_where_the_last_doesn't,_if_ten_or_more": {"100 °C": 88}, "where_the_layer_swings_from_cycle_to_cycle_so_that_the_last_ones'_mean_is_given": "225 °C", "C left in broken ligands by its first dose": [11], "at_50_°C_where_the_cycles_give_no_growth": {"most_limiting_step": "Ir(CO)* → Ir* + CO*, in the dose and purge of H2O. Its barrier on the bare face is 0.52 eV. Made ten times faster both ways, it raises the growth a few cycles later from 0.076 to 0.17, the most of 7 tried that pile up no residue. Over the last 20 of 200 more cycles the mean growth is 0.17 with that haste, and 0.076 without. It makes a bare adatom, which real growth may not need."}}, "RPBE": {"outcomes": {"50 to 150 °C": "no growth of Ir, with solid C favoured", "175 °C": "self-limited growth, with solid C favoured", "200 to 650 °C": "unlimited growth, with solid C favoured"}, "°C": [150, 200, 350, 400], "Ir in a cycle": [0, 0.021, 6.2, 41, 340, 1900], "Ir from the precursor alone, with no sink for its carbon": [0, 0, 0.46, 5.9, 41, 340, 1900], "Ir from the precursor alone, if its residues can form solids, and its carbon graphite, with no barrier": [0, 0, 0.48, 40, 360, 2300], "C left in broken ligands by its first dose": [0, 0.75, 5.5, 4.4], "at_150_°C_where_the_cycles_give_no_growth": {"left_on_each_nm2": {"Ir(CH2CHCH2)*": 3.7, "CHCHC*": 0.22}, "most_limiting_step": "Ir(CH2CHCH2)* → Ir(CH2CCH2)* + H*, in the dose and purge of H2O. Its barrier on the bare face is 1.42 eV. Made ten times faster both ways, it raises the growth a few cycles later from 0.021 to 0.054, the most of 13 tried that pile up no residue. Over the last 20 of 200 more cycles the mean growth is 0.048 with that haste, and 0.021 without."}}, "rev-vdW-DF2, if every adsorbate crowds every other": {"50 °C": "no growth of Ir", "75 °C": "no growth of Ir, with solid C favoured", "100 °C": "unlimited growth, with solid C favoured", "125 °C": "no growth of Ir, with solid C favoured", "150 to 650 °C": "unlimited growth, with solid C favoured"}}, "one_simulated_cycle": {"about": "Only the largest amounts are given.", "doses": [{"dose": "Ir(CH2CHCH2)(CO)3", "gases_given_off_less_taken_up": {"CO(g)": 20, "H2(g)": 8.3, "CO2(g)": 2.9, "CH2CCH2(g)": 2.5, "H2O(g)": 0.088}, "left_after_its_purge": {"CHCHC*": 4.1, "O*": 0.79, "CCO*": 0.091, "C2*": 0.073, "CH*": 0.065}}, {"dose": "H2O", "gases_given_off_less_taken_up": {"H2(g)": 31, "CO(g)": 0.24, "CH2CCH2(g)": 0.022}, "left_after_its_purge": {"C*": 0.4}}]}, "simulated_window_up_to_400_°C": {"RPBE": "none", "rev-vdW-DF2, if every adsorbate crowds every other": "none", "caveat": "Within rev-vdW-DF2's window, a long dose of the precursor by itself favours solid C. It might go on decomposing on that solid, which the model can't show, so a real window may end far lower.", "solids_within_a_cycle": "The model keeps such atoms on top, for another dose to remove, so a real film may be less pure, or that solid.", "self-limited growth, without the window's other conditions": {"RPBE": "175 °C"}}}